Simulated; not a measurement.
{"formula": "HgZrSe2", "space_group": "R-3m", "property": "orbital make-up of the electronic states", "method": {"name": "r²SCAN+rVV10, with Löwdin's projections of the states", "program": "our DFT code", "known_error": "In our tests on 61 crystals, our DFT code and VASP agreed within 0.05 eV on a centre and 1 point on a share nine times in ten, but another choice of orbitals often changes a share by 10 to 60% of itself, and typically moves a centre by 0.1 eV, or by 0.3 for an early metal's d and 0.7 for a metal's p."}, "notes": ["Our DFT code projects the states on free atoms' orbitals, made orthogonal by Löwdin's method, and our own script averages over energy, so counts and shares are approximate.", "A shell's centre is the mean energy of the middle 80% of its filled states, over all its element's atoms, and its marks are the means around their 10% and 90% points. Its count includes its share of the bonds, so a formally empty shell has one too.", "Energies are from the valence-band top, and states are counted down to −17 eV. A shell may have gaps between its marks, so its centre is a mean and needn't be a level. Weight in a distant band can pull a mark far out, and the centre too.", "The shares of the highest filled and the lowest empty state are means over any states that are degenerate with them. Those within 0.3 eV can differ, since a flatter band nearby can outweigh that state.", "These states are calculated without spin–orbit coupling, which would split Hg 5d and Se 4p."], "caution": "Some of these results are doubtful; see the notes after them.", "values": {"filled_shells": {"Hg 5d": {"electrons_per_atom": 10.0, "centre_eV": -5.01, "lower_mark_eV": -5.2, "upper_mark_eV": -4.7}, "Zr 4d": {"electrons_per_atom": 2.7, "centre_eV": null, "lower_mark_eV": null, "upper_mark_eV": -1.3}, "Se 4p": {"electrons_per_atom": 4.5, "centre_eV": -2.77, "lower_mark_eV": -4.4, "upper_mark_eV": -1.1}}, "shares_within_0.3_eV_of_the_valence_band_top_percent": {"Se 4p": 36, "Zr 4d": 4, "Hg 5d": 1, "the rest": 59}, "shares_within_0.3_eV_of_the_conduction_band_bottom_percent": {"Zr 4d": 72, "Se 4p": 17, "the rest": 10}, "shares_of_the_highest_filled_state_percent": {"Se 4p": 22, "Hg 5d": 1, "the rest": 78}, "shares_of_the_lowest_empty_state_percent": {"Zr 4d": 79, "Se 4p": 15, "the rest": 6}}, "structure": {"cell": {"a": 3.749, "c": 26.48}, "sites": [["Hg", "3a", 0, 0, 0], ["Zr", "3b", 0, 0, 0.5], ["Se", "6c", 0, 0, 0.2268]], "relaxed_in": "r²SCAN+rVV10", "starting_structure": "a calculated one from the Alexandria database"}, "ground_state": {"method": "r²SCAN+rVV10", "program": "our DFT code", "energy_above_hull_meV_per_atom": 42, "magnetic_order": "none"}, "notes_on_the_results": {"notes": ["Part of Zr 4d lies far down, among the s bands, which pull its lower mark down to −9.2 eV, and can pull its centre too, which comes out at −3.22 eV, so neither is given as a value.", "The rest of the states lies in shells that aren't named, such as most elements' outer s, or in no orbital, as between the atoms. At the valence-band top it is so large that the named shells are a poor description. Most metals' empty p shells aren't projected on, so their neighbours' counts and shares take in part of that weight.", "The remaining notes are on the crystal's structure and ground state.", "The crystal's strongest bonds, judged by their lengths, formed layers before its relaxation, and now form a three-dimensional network.", "In r²SCAN+rVV10, a gap as narrow as this crystal's is often half the real one, or less."]}, "run_times": {"this_property": ["Our DFT code, r²SCAN+rVV10 single point with density of states (4 atoms, 9×9×9 k-mesh, 17×17×17 k-mesh for the density of states): 18 s on 16 vCPUs (Intel Xeon)."]}}